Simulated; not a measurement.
{"material": "amorphous SiO₂/largely crystalline HfO₂ with an oxide layer of 75% Sr and 25% Ca", "family": "dipole layers between amorphous silica and largely crystalline hafnia", "design": {"dopant": "Sr", "codopant": "Ca", "share": 25}, "added_cations_1e14_per_cm2": {"Ca": 1.81, "Sr": 5.44}, "method": "Learned potentials made this structure. NEP89 quenched the two films, and PET-MAD relaxed them, and then, with every mass set to 25 u, melted the middle of the stack at 5000 K, held it at 3200 K for 4.5 ps, cooled it to 1400 K in 9 ps and then to 100 K, and relaxed it. r²SCAN at 500 eV (PAW, Γ point, dipole correction) then relaxed it for up to 12 steps, towards 0.12 eV/Å. Atoms tagged 0 stayed where the potentials put them, and those tagged 2 moved as one body. The undoped stacks' and crystalline oxides' values were calculated beforehand in the DFT code, with the same PAW files. A threshold shift is the vacuum step of a blank, which is the same stack with a layer of HfO₂, less this stack's.", "check_against_measurements": "This method missed its check: for six elements, differences between mean shifts were 0.32 V off, where 0.25 was allowed and predicting no change gives 0.44. That supports a large change's direction, and not its size. The other quantities are unchecked. No measured shift was compared for Ca. Measured with Sr alone, in other stacks: the most negative of five caps of unknown dose (Kirsch et al., Applied Physics Letters, 2008), whose shifts were 0.25 to 0.6 V in size (Sivasubramani et al., VLSI Symposium 2007).", "limits": "There is no silicon channel, gate metal or fixed charge, and the layer was put at the interface by hand. The potentials have no explicit long-range electrostatics. PET-MAD's energies favour large dipoles more than r²SCAN's do, so it probably exaggerates differences between layers. The slab's free faces can set its gap. The melt's height is fixed by an assumed volume for each oxide, which the added thickness mostly repeats.", "note": "This is one small glass. Its step scatters from glass to glass by 0.6 to 1.2 V, depending on the layer, so only the mean of many is a prediction. A state's shares are as the DFT code divides it among the atoms, and another division would give other shares.", "zero_of_the_shifts": "The blank only adds HfO₂ to HfO₂, which should shift nothing, yet its vacuum step lies 0.26 ± 0.05 V from that of the stack with no layer, for an unknown cause. So the zero of these shifts is unsure by about that much, and those from the blank were mostly more negative than the measured ones.", "threshold_shift_of_all_cells_V": {"mean": -1.085, "standard_error": 0.088, "cells": 127, "mean_from_the_stack_with_no_layer": -0.816}, "r2SCAN": {"vacuum_step_hafnia_less_silica_eV": 1.103, "slab_gap_eV": 3.28, "highest_filled_state_shares": {"O": 0.95, "Si": 0.0, "Hf": 0.03, "Sr": 0.02, "Ca": 0.0}, "lowest_empty_state_shares": {"O": 0.68, "Si": 0.29, "Hf": 0.0, "Sr": 0.03, "Ca": 0.0}, "threshold_shift_V": -1.557, "largest_force_left_eV_per_angstrom": 0.107, "dopants": {"Ca": {"effective_coordination_number": 6.01, "oxygen_bond_angstrom": 2.417, "share_of_its_oxygens_on_Si": 0.54, "share_of_its_oxygens_on_Hf": 0.69}, "Sr": {"effective_coordination_number": 4.92, "oxygen_bond_angstrom": 2.519, "share_of_its_oxygens_on_Si": 0.7, "share_of_its_oxygens_on_Hf": 0.44}}, "Si_O_Si_bridges": 40, "oxygens_on_one_Si": 16, "O_O_bonds": 0}, "structure_from_the_learned_potentials": {"cell_angstrom": [10.5, 10.5, 29.0], "elements": "O O Si Si Si O O O Si O O Si O O Si O Si O Si Si O O O O O Si O Si O O O O Si O Si Si O O Si O O O O Si O O O O O O Si O O Si O O O O O O Si O Si O Si Si O O O Si Si O O O O O O O Hf O O Hf O Hf O Hf Hf O Hf O Hf Hf O O Hf O O O Hf O O O O O O Hf O O Hf O O Hf O O Hf O Hf O Hf O Hf Hf Hf O Hf O Hf O O O Hf O O O O O O O O O Hf O O Hf O O O Sr Sr O O Ca O O Sr Sr Sr O Sr Ca", "tags": "1110001110011001101110100001111000000010001001111010111100111110101110002211112111212211122112112221222112211121111121111221221112121211221111121111111111111111", "positions_angstrom": [[5.519, 8.904, 10.552], [9.314, 0.713, 10.597], [0.95, 6.279, 11.099], [5.177, 0.056, 6.799], [10.236, 8.836, 7.185], [8.065, 0.122, 8.498], [0.368, 2.288, 12.049], [1.222, 0.186, 10.566], [5.553, 1.574, 13.937], [1.141, 4.42, 7.578], [4.697, 5.555, 5.618], [0.921, 3.316, 10.839], [6.059, 1.093, 10.613], [2.021, 5.082, 5.214], [1.091, 3.98, 6.012], [1.769, 7.282, 11.964], [0.928, 6.182, 16.468], [6.965, 6.523, 6.762], [9.041, 9.938, 9.628], [4.792, 4.865, 9.423], [1.219, 6.322, 9.454], [5.476, 10.496, 8.362], [8.099, 6.688, 9.171], [4.266, 1.364, 6.4], [8.49, 2.088, 6.769], [3.159, 6.142, 5.744], [2.283, 10.496, 5.428], [5.189, 10.378, 9.94], [10.3, 3.481, 9.759], [2.232, 2.509, 10.232], [5.037, 6.281, 10.176], [9.384, 10.019, 6.389], [2.674, 8.983, 5.942], [4.204, 9.258, 6.52], [2.622, 1.268, 6.412], [8.585, 3.684, 6.425], [8.774, 4.814, 7.606], [2.877, 6.382, 7.331], [2.3, 1.004, 9.643], [6.706, 0.15, 6.193], [2.934, 7.616, 5.06], [1.292, 8.655, 6.774], [10.286, 10.469, 12.998], [8.154, 0.487, 6.92], [1.854, 2.555, 5.834], [8.453, 8.819, 10.598], [3.23, 4.664, 9.185], [9.437, 8.561, 16.574], [5.371, 3.62, 10.276], [9.471, 7.399, 6.992], [6.024, 5.931, 16.618], [7.084, 4.106, 5.835], [7.137, 6.884, 11.551], [5.907, 2.538, 11.377], [4.92, 2.527, 12.653], [4.996, 7.371, 12.733], [10.009, 3.853, 5.579], [5.543, 4.683, 7.982], [8.72, 8.352, 14.072], [9.8, 6.511, 11.213], [8.471, 7.196, 10.67], [9.623, 0.346, 18.418], [0.118, 0.708, 11.649], [2.164, 1.002, 7.972], [5.572, 7.406, 11.245], [2.068, 5.464, 8.395], [7.349, 3.079, 11.825], [3.645, 0.256, 10.104], [1.309, 4.712, 11.573], [8.352, 6.4, 7.624], [6.032, 5.204, 6.508], [10.206, 9.215, 8.765], [9.353, 3.322, 22.295], [1.848, 10.183, 21.676], [7.598, 9.134, 20.243], [4.86, 3.474, 19.097], [1.71, 3.17, 18.203], [2.021, 1.716, 20.214], [3.29, 8.583, 22.125], [1.651, 0.524, 18.009], [4.16, 0.149, 17.59], [8.943, 6.724, 15.217], [9.932, 8.667, 23.94], [5.8, 3.692, 20.834], [1.878, 1.588, 23.601], [3.059, 1.547, 21.938], [8.677, 9.049, 18.341], [5.079, 5.757, 20.943], [5.257, 9.0, 17.339], [4.107, 3.365, 22.091], [8.665, 1.404, 22.091], [0.562, 0.105, 19.941], [5.334, 6.843, 17.853], [6.789, 4.739, 22.836], [5.883, 10.363, 20.991], [4.376, 8.999, 15.531], [9.744, 7.017, 22.054], [7.191, 7.73, 23.866], [5.915, 6.603, 22.915], [2.838, 8.22, 20.192], [9.858, 10.158, 21.8], [1.483, 3.539, 21.802], [1.959, 8.635, 23.755], [10.043, 1.794, 20.513], [9.886, 5.777, 16.946], [0.605, 6.909, 23.515], [1.702, 6.799, 21.816], [1.679, 6.808, 17.781], [1.323, 7.052, 19.769], [2.321, 5.123, 20.03], [1.871, 5.014, 23.824], [10.098, 9.637, 14.927], [9.61, 3.259, 18.154], [3.926, 2.532, 16.828], [8.659, 5.066, 18.527], [7.025, 9.775, 17.261], [8.698, 5.227, 22.056], [7.918, 7.04, 18.692], [0.712, 3.519, 19.877], [6.873, 6.966, 15.659], [3.399, 1.817, 18.618], [3.002, 5.16, 22.116], [0.49, 3.371, 23.496], [4.866, 5.255, 15.733], [8.361, 8.526, 22.461], [9.874, 1.406, 23.783], [6.215, 7.346, 19.895], [7.593, 4.517, 20.197], [5.285, 9.057, 19.356], [7.358, 10.32, 22.459], [2.936, 0.327, 15.918], [9.894, 5.197, 23.836], [9.505, 0.926, 15.682], [5.375, 8.375, 21.678], [7.433, 6.867, 21.487], [10.134, 5.302, 20.022], [3.92, 6.75, 23.176], [4.286, 0.007, 22.363], [1.587, 9.568, 15.15], [0.01, 8.617, 19.511], [0.191, 1.739, 17.169], [6.879, 1.928, 21.147], [1.537, 1.811, 15.654], [0.666, 10.256, 23.389], [4.523, 1.173, 20.198], [4.117, 1.088, 14.51], [7.044, 4.8, 17.238], [3.098, 3.449, 14.787], [6.369, 5.031, 13.56], [6.35, 2.698, 14.801], [6.555, 0.431, 13.496], [6.404, 8.82, 14.119], [0.526, 7.055, 15.13], [8.597, 5.066, 14.248], [8.225, 2.818, 9.565], [8.773, 2.496, 13.837], [6.345, 2.365, 17.195], [1.955, 5.082, 15.95], [2.752, 7.628, 14.059], [3.359, 4.926, 17.858]]}, "structure_after_r2SCAN": {"cell_angstrom": [10.5, 10.5, 29.0], "elements": "O O Si Si Si O O O Si O O Si O O Si O Si O Si Si O O O O O Si O Si O O O O Si O Si Si O O Si O O O O Si O O O O O O Si O O Si O O O O O O Si O Si O Si Si O O O Si Si O O O O O O O Hf O O Hf O Hf O Hf Hf O Hf O Hf Hf O O Hf O O O Hf O O O O O O Hf O O Hf O O Hf O O Hf O Hf O Hf O Hf Hf Hf O Hf O Hf O O O Hf O O O O O O O O O Hf O O Hf O O O Sr Sr O O Ca O O Sr Sr Sr O Sr Ca", "tags": "1110001110011001101110100001111000000010001001111010111100111110101110002211112111212211122112112221222112211121111121111221221112121211221111121111111111111111", "positions_angstrom": [[5.48, 8.891, 10.526], [9.313, 0.728, 10.567], [0.904, 6.273, 11.073], [5.177, 0.056, 6.799], [10.236, 8.836, 7.185], [8.065, 0.122, 8.498], [0.347, 2.276, 12.043], [1.211, 0.184, 10.573], [5.339, 1.477, 13.866], [1.141, 4.42, 7.578], [4.697, 5.555, 5.618], [0.868, 3.302, 10.824], [6.053, 1.094, 10.568], [2.021, 5.082, 5.214], [1.091, 3.98, 6.012], [1.722, 7.278, 11.926], [0.677, 6.0, 16.37], [6.965, 6.523, 6.762], [9.038, 9.938, 9.628], [4.78, 4.858, 9.414], [1.198, 6.319, 9.43], [5.476, 10.496, 8.362], [8.075, 6.718, 9.152], [4.266, 1.364, 6.4], [8.49, 2.088, 6.769], [3.159, 6.142, 5.744], [2.283, 10.496, 5.428], [5.171, 10.371, 9.937], [10.251, 3.462, 9.74], [2.187, 2.515, 10.212], [5.006, 6.292, 10.119], [9.384, 10.019, 6.389], [2.674, 8.983, 5.942], [4.204, 9.258, 6.52], [2.622, 1.268, 6.412], [8.585, 3.684, 6.425], [8.774, 4.814, 7.606], [2.877, 6.382, 7.331], [2.281, 1.005, 9.65], [6.706, 0.15, 6.193], [2.934, 7.616, 5.06], [1.292, 8.655, 6.774], [10.191, 10.424, 12.948], [8.154, 0.487, 6.92], [1.854, 2.555, 5.834], [8.442, 8.825, 10.594], [3.22, 4.649, 9.17], [9.239, 8.41, 16.462], [5.361, 3.619, 10.264], [9.471, 7.399, 6.992], [5.771, 5.82, 16.514], [7.084, 4.106, 5.835], [7.088, 6.876, 11.509], [5.838, 2.506, 11.369], [4.775, 2.478, 12.575], [4.913, 7.306, 12.687], [10.009, 3.853, 5.579], [5.543, 4.683, 7.982], [8.537, 8.267, 13.954], [9.756, 6.493, 11.178], [8.431, 7.204, 10.667], [9.458, 0.158, 18.291], [0.092, 0.696, 11.649], [2.164, 1.002, 7.972], [5.526, 7.393, 11.221], [2.068, 5.464, 8.395], [7.269, 3.039, 11.844], [3.635, 0.272, 10.096], [1.256, 4.706, 11.54], [8.352, 6.4, 7.624], [6.032, 5.204, 6.508], [10.206, 9.215, 8.765], [9.114, 3.147, 22.186], [1.608, 10.008, 21.567], [7.368, 8.981, 20.118], [4.614, 3.315, 19.005], [1.408, 2.976, 18.118], [1.768, 1.535, 20.101], [3.05, 8.408, 22.016], [1.501, 0.371, 17.816], [4.051, 0.128, 17.461], [8.754, 6.629, 15.096], [9.692, 8.491, 23.831], [5.56, 3.518, 20.745], [1.638, 1.413, 23.492], [2.819, 1.371, 21.829], [8.464, 8.864, 18.249], [4.835, 5.589, 20.836], [5.026, 8.908, 17.27], [3.867, 3.19, 21.982], [8.425, 1.228, 21.982], [0.325, -0.071, 19.858], [5.091, 6.731, 17.738], [6.549, 4.564, 22.727], [5.642, 10.205, 20.903], [4.165, 8.907, 15.454], [9.504, 6.841, 21.945], [6.951, 7.554, 23.757], [5.676, 6.428, 22.806], [2.594, 8.053, 20.072], [9.619, 9.983, 21.691], [1.243, 3.363, 21.693], [1.719, 8.459, 23.646], [9.793, 1.616, 20.388], [9.624, 5.636, 16.83], [0.365, 6.734, 23.406], [1.462, 6.623, 21.707], [1.438, 6.633, 17.671], [1.085, 6.874, 19.668], [2.061, 4.939, 19.91], [1.631, 4.838, 23.715], [9.903, 9.536, 14.855], [9.317, 3.105, 17.998], [3.623, 2.483, 16.739], [8.394, 4.906, 18.415], [6.821, 9.578, 17.13], [8.458, 5.051, 21.947], [7.689, 6.88, 18.582], [0.446, 3.357, 19.797], [6.678, 6.802, 15.547], [3.171, 1.688, 18.532], [2.762, 4.984, 22.007], [0.25, 3.196, 23.387], [4.607, 5.185, 15.596], [8.121, 8.351, 22.352], [9.634, 1.231, 23.674], [5.967, 7.186, 19.797], [7.333, 4.34, 20.07], [5.059, 8.93, 19.262], [7.118, 10.144, 22.35], [2.688, 0.243, 15.854], [9.655, 5.022, 23.727], [9.256, 0.79, 15.587], [5.135, 8.199, 21.569], [7.192, 6.701, 21.369], [9.863, 5.132, 19.916], [3.68, 6.574, 23.067], [4.046, -0.168, 22.254], [1.391, 9.437, 15.083], [-0.228, 8.438, 19.417], [-0.035, 1.602, 17.078], [6.639, 1.755, 21.034], [1.267, 1.684, 15.502], [0.426, 10.081, 23.28], [4.276, 1.025, 20.117], [3.892, 1.031, 14.432], [6.742, 4.659, 17.149], [2.829, 3.33, 14.642], [6.156, 4.951, 13.538], [6.177, 2.565, 14.734], [6.28, 0.308, 13.367], [6.22, 8.753, 14.14], [0.342, 6.886, 15.025], [8.406, 4.965, 14.138], [8.164, 2.799, 9.597], [8.654, 2.476, 13.846], [6.086, 2.237, 17.116], [1.663, 4.856, 15.876], [2.62, 7.514, 14.076], [3.097, 4.736, 17.741]]}, "run_times": ["melt and quench of 2 cells with the learned potential PET-MAD, 64 runs (160 atoms): 2,532 to 5,174 s each on 4 vCPUs (AMD EPYC, Intel Xeon).", "r²SCAN relaxation, 127 runs (160 atoms): 103 to 1,049 s each on 16 vCPUs (AMD EPYC, Intel Xeon).", "HSE06 single point, 4 runs (160 atoms): 415 to 643 s each on 16 vCPUs (AMD EPYC)."]}